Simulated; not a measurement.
{"formula": "Rb3Ce3ZrS8", "space_group": "R-3m", "property": "refractive index and optical absorption", "method": {"name": "r²SCAN+rVV10 by independent particles, moved to HSE06's gap, without excitons, local fields, phonons or spin–orbit coupling", "program": "dft", "known_error": "We have no test on magnets, and in our tests on 54 other crystals with direct gaps over 1.2 eV, it missed the refractive index measured below the gap by 3% on average."}, "notes": ["Spin–orbit coupling, which is left out, splits a partly filled f shell, and may change the gap and this spectrum markedly.", "The onsets share the error of HSE06's gap. We have no test on such magnets, and in our tests on 44 magnetic insulators of 3d metals HSE06 missed the measured gap by 0.7 eV on average.", "The remaining notes are on the crystal's structure and ground state.", "r²SCAN leaves the 4f electron of trivalent Ce at the Fermi level, which can make an insulator a metal. A partly filled 4f shell has several states in r²SCAN, and a calculation can end in one that is up to 0.1 eV per atom above the lowest.", "Beside the open 4f shell of trivalent Ce, Eu or Yb, the gap in r²SCAN+rVV10 usually opens at the 4f levels, and was 4 to 8 times too narrow in our tests on five oxides.", "r²SCAN+rVV10 can choose the wrong magnetic order, or give one to a crystal that really has none."], "caution": "Some of these results are doubtful; see the notes after them.", "structure": {"cell": {"a": 8.234, "c": 23.144}, "sites": [["Rb", "9d", 0.5, 0, 0.5], ["Ce", "9e", 0.5, 0, 0], ["Zr", "3a", 0, 0, 0], ["S", "6c", 0, 0, 0.2667], ["S", "18h", 0.1529, 0.8471, 0.0622]], "relaxed_in": "r²SCAN+rVV10", "starting_structure": "a calculated one from the Alexandria database"}, "values": {"refractive_index_at_long_wavelengths": 2.04, "electronic_permittivity": 4.16, "refractive_index_at_589_nm": 2.11, "refractive_index_at_589_nm_by_polarisation": {"across c": 2.17, "along c": 1.99}, "birefringence_at_long_wavelengths": 0.14, "birefringence_at_589_nm": 0.175, "abbe_number": null, "onset_of_direct_absorption_at_1_per_μm_eV": 2.66, "onset_above_band_gap_eV": 0.19, "onset_of_direct_absorption_at_10_per_μm_eV": 4.96, "direct_absorption_at_589_nm_per_μm": 0, "efficiency_of_an_ideal_solar_cell_0.5_μm_thick_by_direct_absorption_percent": 8.2}, "ground_state": {"method": "r²SCAN+rVV10", "program": "dft", "energy_above_hull_meV_per_atom": 24, "magnetic_order": "ferrimagnetic", "kind_of_order_is_decided_in_this_method": false}, "notes_on_the_results": {"notes": ["Every transition is moved up by 2.07 eV, which makes the least direct gap 2.52 eV, as in HSE06. The band gap in HSE06 is 2.48 eV, and without a phonon or the flip of a spin nothing is absorbed between the two.", "The transition across r²SCAN+rVV10's least direct gap, at Γ, is weak: its Kane energy 2|p|²/m is 0.01 eV, as a mean over polarisations (0.02 across c and 0.00 along c). The first transition at that point whose mean Kane energy is 1 eV or more lies 2.36 eV higher.", "Some polarisation reaches 1 per μm at 2.55 eV, but from 3.42 to 3.60 eV none does, and only at 3.71 eV do they all. By axis, it is first reached at 2.60 eV across c and 3.68 eV along c. In between, the strongest absorption falls back to 0.74 per μm, at 3.58 eV.", "Up to 10 eV, the mean ε₂, smoothed by 0.1 eV, has 5 peaks, of which the lowest in energy and the most prominent are 0.38 at 3.0 eV, 5.2 at 5.3 eV, 5.3 at 6.1 eV and 6.2 at 9.2 eV.", "The mean index rises by 0.0858 from 656 to 486 nm, for an Abbe number of 13.0, which doesn't count, since the crystal absorbs at or near those wavelengths.", "Sunlight (AM1.5G) offers 6.5 mA/cm² above the band gap of 2.48 eV, of which a film 500 nm thick on a mirror, with no reflection at its front, absorbs 4.1. With only the radiative loss of a perfect absorber with that gap, a film's efficiency would be 8.2%. That is as uncertain as the absorption near the edge.", "The shift exceeds the gap that it corrects, so the strength of the absorption near the edge is uncertain. Where that absorption is strong, the index is uncertain too, even at long wavelengths. In a magnet one shift for all transitions is crude, and those within an ion's own shell, which colour many such crystals, are missing. r²SCAN+rVV10 misplaces the f levels of Ce, so the transitions from or to them are unreliable.", "The order of its spins splits polarisations that the given structure makes alike, so the spread of the onsets is unsure, and the birefringence may owe something to that order.", "A weaker band lies below the main absorption, and the onset at 1 per μm may be either's.", "The remaining notes are on the crystal's structure and ground state.", "The magnetic order is undecided, since the states that were compared may fill their orbitals differently."]}, "run_times": {"this_property": ["HSE06 single point with band energies (15 atoms, 16 k-points, bands at 3 k-points, spin-polarised): 9.4 min on 16 vCPUs (Intel Xeon).", "r²SCAN+rVV10 single point with independent-particle optics, 2 runs (15 atoms, 108 k-points, spin-polarised): 2.5 min (1 k-point for the optics, 61 empty bands) and 35 min (121 empty bands, k·p interpolation between the k-points) on 16 vCPUs.", "Together these used 12 vCPU-hours."]}}